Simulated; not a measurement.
{"material": "amorphous SiO₂/largely crystalline HfO₂ with an oxide layer of 75% Zr and 25% P", "family": "dipole layers between amorphous silica and largely crystalline hafnia", "design": {"dopant": "P", "codopant": "Zr", "share": 75}, "added_cations_1e14_per_cm2": {"P": 1.81, "Zr": 5.44}, "method": "Learned potentials made this structure. NEP89 quenched the two films, and PET-MAD relaxed them, and then, with every mass set to 25 u, melted the middle of the stack at 5000 K, held it at 3200 K for 4.5 ps, cooled it to 1400 K in 9 ps and then to 100 K, and relaxed it. r²SCAN at 500 eV (PAW, Γ point, dipole correction) then relaxed it for up to 12 steps, towards 0.12 eV/Å. Atoms tagged 0 stayed where the potentials put them, and those tagged 2 moved as one body. The undoped stacks' and crystalline oxides' values were calculated beforehand in the DFT code, with the same PAW files. A threshold shift is the vacuum step of a blank, which is the same stack with a layer of HfO₂, less this stack's. In trials with P alone, no chain of bonds joined the silica to the hafnia in 3 of 16 cells. The shift of such a cell is that of two separate faces with the oxide between them, and not of a bonded gate stack.", "check_against_measurements": "This method missed its check: for six elements, differences between mean shifts were 0.32 V off, where 0.25 was allowed and predicting no change gives 0.44. That supports a large change's direction, and not its size. The other quantities are unchecked. No measured shift was compared for P. No measured shift was compared for Zr.", "limits": "There is no silicon channel, gate metal or fixed charge, and the layer was put at the interface by hand. The potentials have no explicit long-range electrostatics. PET-MAD's energies favour large dipoles more than r²SCAN's do, so it probably exaggerates differences between layers. The slab's free faces can set its gap. The melt's height is fixed by an assumed volume for each oxide, which the added thickness mostly repeats.", "note": "This is one small glass. Its step scatters from glass to glass by 0.6 to 1.2 V, depending on the layer, so only the mean of many is a prediction. A state's shares are as the DFT code divides it among the atoms, and another division would give other shares.", "zero_of_the_shifts": "The blank only adds HfO₂ to HfO₂, which should shift nothing, yet its vacuum step lies 0.26 ± 0.05 V from that of the stack with no layer, for an unknown cause. So the zero of these shifts is unsure by about that much, and those from the blank were mostly more negative than the measured ones. This layer's mean shift is negative from the blank and positive from the stack with no layer, so the calculation doesn't show which way it moves a threshold.", "threshold_shift_of_all_cells_V": {"mean": -0.114, "standard_error": 0.075, "cells": 125, "mean_from_the_stack_with_no_layer": 0.138}, "r2SCAN": {"vacuum_step_hafnia_less_silica_eV": -0.437, "slab_gap_eV": 4.093, "highest_filled_state_shares": {"O": 0.96, "Si": 0.0, "Hf": 0.04, "Zr": 0.0, "P": 0.0}, "lowest_empty_state_shares": {"O": 0.32, "Si": 0.01, "Hf": 0.07, "Zr": 0.59, "P": 0.0}, "threshold_shift_V": -0.531, "largest_force_left_eV_per_angstrom": 0.191, "dopants": {"P": {"effective_coordination_number": 3.98, "oxygen_bond_angstrom": 1.542, "share_of_its_oxygens_on_Si": 0.0, "share_of_its_oxygens_on_Hf": 0.62}, "Zr": {"effective_coordination_number": 4.93, "oxygen_bond_angstrom": 2.06, "share_of_its_oxygens_on_Si": 0.27, "share_of_its_oxygens_on_Hf": 0.62}}, "Si_O_Si_bridges": 45, "oxygens_on_one_Si": 6, "O_O_bonds": 0}, "structure_from_the_learned_potentials": {"cell_angstrom": [10.5, 10.5, 30.0], "elements": "O O O Si O O Si O O Si Si Si O O Si Si O Si O Si O Si Si Si O O Si O Si O O O Si Si O O Si O O Si O O Si O O O O O O O O O O Si O Si Si O O Si O O O O O O O O Si O O O O Hf Hf O O O O O O O O Hf Hf O O Hf O O O Hf O O O O Hf Hf O O O O Hf O Hf O O O Hf O Hf Hf O O O O O Hf Hf Hf O O O Hf Hf O O Hf O Hf O O O Hf O Hf O O O O Hf O Hf O Zr Zr O O O O O O O O P Zr Zr O O P O Zr O O O O Zr O O", "tags": "0110111100111100010000100000110111010111101111010000110011100111100010102121122122212112121111111122221112222122121112211221221112222211211222111111111111111111111111111", "positions_angstrom": [[9.99, 1.163, 5.578], [7.024, 0.745, 11.305], [4.146, 4.033, 13.157], [6.334, 0.602, 7.367], [10.377, 8.022, 9.464], [7.524, 5.234, 12.494], [8.142, 3.801, 11.969], [0.497, 9.235, 11.602], [8.33, 4.993, 8.07], [7.31, 4.896, 9.334], [0.056, 1.537, 9.373], [4.302, 8.761, 10.011], [8.465, 9.279, 10.556], [0.696, 2.544, 10.457], [10.016, 8.405, 7.958], [2.273, 7.023, 7.188], [2.165, 5.665, 6.29], [7.744, 6.629, 11.69], [5.89, 4.426, 8.654], [10.462, 2.546, 6.367], [2.137, 4.033, 8.359], [7.879, 7.685, 6.144], [3.019, 4.928, 12.43], [8.198, 4.75, 6.453], [9.816, 9.944, 7.457], [5.176, 10.099, 6.815], [4.969, 8.501, 7.037], [7.59, 0.715, 6.349], [3.45, 6.822, 14.682], [7.253, 6.291, 10.163], [8.616, 7.689, 7.582], [2.63, 6.174, 13.382], [0.556, 3.865, 11.318], [9.789, 8.42, 10.897], [2.608, 6.528, 8.713], [7.8, 3.738, 10.381], [9.007, 10.452, 6.132], [1.786, 3.772, 12.444], [3.288, 5.12, 10.825], [7.874, 0.195, 10.069], [2.302, 0.599, 11.723], [3.49, 7.952, 6.593], [5.392, 8.163, 12.668], [9.295, 7.111, 11.705], [9.062, 1.237, 9.853], [4.849, 1.74, 12.225], [8.546, 9.016, 5.38], [9.732, 3.91, 12.178], [6.987, 0.029, 8.732], [0.841, 7.789, 7.237], [8.214, 6.169, 5.61], [1.482, 3.083, 6.006], [4.642, 7.783, 11.27], [5.524, 0.382, 11.716], [6.249, 7.796, 6.299], [5.566, 3.624, 7.255], [2.249, 5.195, 9.53], [6.919, 7.742, 12.459], [0.994, 0.236, 9.452], [2.477, 4.132, 6.774], [10.492, 2.224, 7.949], [3.642, 5.763, 15.902], [4.855, 10.246, 10.377], [2.692, 8.952, 10.042], [3.162, 0.724, 14.429], [5.664, 2.043, 7.567], [4.088, 3.887, 6.627], [4.992, 8.235, 8.626], [1.667, 9.999, 10.733], [6.736, 4.058, 6.206], [0.828, 5.139, 10.357], [9.41, 3.754, 6.023], [3.418, 0.39, 22.606], [2.851, 0.255, 20.473], [2.005, 5.646, 23.091], [1.562, 7.487, 18.379], [3.526, 5.223, 18.56], [8.626, 2.148, 24.57], [8.628, 9.144, 24.571], [2.158, 5.684, 20.983], [0.89, 0.397, 22.805], [6.141, 3.898, 22.806], [0.568, 9.148, 24.617], [5.589, 9.193, 18.336], [9.922, 0.396, 24.198], [7.162, 2.023, 20.948], [1.49, 0.614, 19.115], [2.006, 9.146, 23.091], [7.224, 5.799, 20.95], [8.627, 5.648, 24.573], [8.737, 5.25, 16.833], [9.879, 3.836, 20.523], [5.064, 3.97, 20.287], [5.849, 2.632, 17.891], [7.9, 7.939, 15.346], [5.543, 2.578, 15.449], [1.125, 7.284, 20.285], [7.032, 6.463, 16.558], [8.669, 7.391, 22.613], [3.376, 9.144, 24.564], [8.67, 0.392, 22.614], [0.568, 2.148, 24.618], [1.536, 2.294, 17.791], [2.019, 9.017, 20.967], [3.451, 7.096, 17.637], [6.142, 0.399, 22.805], [3.416, 3.894, 22.607], [0.888, 3.896, 22.803], [4.669, 7.396, 24.192], [9.997, 6.032, 20.489], [7.258, 9.148, 23.098], [2.004, 2.148, 23.09], [7.58, 9.212, 20.898], [5.816, 2.147, 24.619], [4.686, 7.482, 19.369], [9.456, 0.458, 18.545], [7.284, 7.193, 18.732], [4.669, 0.396, 24.191], [9.922, 3.896, 24.196], [5.755, 5.796, 19.553], [2.518, 2.136, 21.082], [0.891, 7.396, 22.804], [6.143, 7.398, 22.807], [2.989, 3.97, 20.32], [4.669, 3.896, 24.191], [5.816, 5.646, 24.619], [4.703, 0.139, 19.843], [8.482, 0.566, 20.335], [3.488, 9.183, 17.951], [7.256, 2.148, 23.097], [3.374, 2.145, 24.561], [3.376, 5.648, 24.562], [0.569, 5.646, 24.617], [9.922, 7.396, 24.196], [5.121, 0.098, 16.726], [8.42, 7.41, 20.398], [3.418, 7.392, 22.606], [9.855, 1.942, 20.827], [10.039, 8.582, 19.771], [8.667, 3.895, 22.614], [7.257, 5.647, 23.099], [5.816, 9.149, 24.618], [5.582, 1.994, 19.707], [6.898, 0.634, 18.828], [4.331, 3.777, 17.121], [6.874, 1.201, 16.739], [5.366, 7.726, 16.874], [10.492, 3.408, 17.037], [1.55, 0.396, 16.711], [9.785, 9.129, 16.417], [5.97, 5.151, 17.707], [1.078, 3.652, 19.456], [2.809, 8.085, 15.523], [7.426, 9.468, 17.255], [8.312, 9.266, 15.986], [0.314, 9.697, 18.111], [3.246, 10.068, 16.077], [2.691, 2.999, 16.343], [7.472, 2.8, 12.995], [9.043, 3.829, 17.307], [8.178, 2.787, 16.588], [6.035, 3.762, 14.029], [5.369, 9.765, 12.892], [3.451, 2.572, 18.727], [8.767, 3.78, 18.849], [8.014, 0.072, 15.234], [3.054, 1.894, 12.984], [6.43, 5.329, 15.065], [4.771, 7.402, 13.928]]}, "structure_after_r2SCAN": {"cell_angstrom": [10.5, 10.5, 30.0], "elements": "O O O Si O O Si O O Si Si Si O O Si Si O Si O Si O Si Si Si O O Si O Si O O O Si Si O O Si O O Si O O Si O O O O O O O O O O Si O Si Si O O Si O O O O O O O O Si O O O O Hf Hf O O O O O O O O Hf Hf O O Hf O O O Hf O O O O Hf Hf O O O O Hf O Hf O O O Hf O Hf Hf O O O O O Hf Hf Hf O O O Hf Hf O O Hf O Hf O O O Hf O Hf O O O O Hf O Hf O Zr Zr O O O O O O O O P Zr Zr O O P O Zr O O O O Zr O O", "tags": "0110111100111100010000100000110111010111101111010000110011100111100010102121122122212112121111111122221112222122121112211221221112222211211222111111111111111111111111111", "positions_angstrom": [[9.99, 1.163, 5.578], [6.988, 0.7, 11.342], [4.17, 3.998, 13.058], [6.334, 0.602, 7.367], [10.354, 8.015, 9.469], [7.593, 5.255, 12.525], [8.14, 3.817, 11.997], [0.531, 9.253, 11.608], [8.33, 4.993, 8.07], [7.31, 4.896, 9.334], [-0.001, 1.543, 9.375], [4.264, 8.767, 10.0], [8.49, 9.321, 10.553], [0.648, 2.565, 10.41], [10.016, 8.405, 7.958], [2.273, 7.023, 7.188], [2.165, 5.665, 6.29], [7.717, 6.634, 11.7], [5.89, 4.426, 8.654], [10.462, 2.546, 6.367], [2.137, 4.033, 8.359], [7.879, 7.685, 6.144], [3.032, 4.805, 12.297], [8.198, 4.75, 6.453], [9.816, 9.944, 7.457], [5.176, 10.099, 6.815], [4.969, 8.501, 7.037], [7.59, 0.715, 6.349], [3.094, 6.696, 14.48], [7.259, 6.294, 10.159], [8.616, 7.689, 7.582], [2.457, 6.082, 13.096], [0.553, 3.84, 11.323], [9.803, 8.455, 10.91], [2.608, 6.528, 8.713], [7.792, 3.762, 10.4], [9.007, 10.452, 6.132], [1.816, 3.651, 12.382], [3.349, 4.987, 10.711], [7.846, 0.212, 10.086], [2.348, 0.708, 11.674], [3.49, 7.952, 6.593], [5.234, 8.078, 12.667], [9.246, 7.19, 11.745], [8.993, 1.292, 9.839], [4.87, 1.657, 12.399], [8.546, 9.016, 5.38], [9.74, 3.879, 12.195], [6.987, 0.029, 8.732], [0.841, 7.789, 7.237], [8.214, 6.169, 5.61], [1.482, 3.083, 6.006], [4.518, 7.745, 11.238], [5.494, 0.32, 11.771], [6.249, 7.796, 6.299], [5.566, 3.624, 7.255], [2.248, 5.182, 9.516], [6.761, 7.657, 12.442], [0.916, 0.236, 9.472], [2.477, 4.132, 6.774], [10.492, 2.224, 7.949], [3.112, 5.563, 15.66], [4.848, 10.231, 10.4], [2.668, 9.029, 9.985], [2.784, 0.346, 14.267], [5.664, 2.043, 7.567], [4.088, 3.887, 6.627], [4.992, 8.235, 8.626], [1.679, 10.075, 10.748], [6.736, 4.058, 6.206], [0.856, 5.145, 10.395], [9.41, 3.754, 6.023], [2.526, 0.144, 22.318], [1.992, 0.014, 20.2], [1.114, 5.401, 22.803], [0.786, 7.262, 18.119], [2.728, 4.996, 18.272], [7.734, 1.902, 24.283], [7.736, 8.898, 24.284], [1.28, 5.426, 20.681], [-0.001, 0.151, 22.518], [5.25, 3.652, 22.518], [-0.323, 8.902, 24.33], [4.823, 8.963, 18.199], [9.03, 0.15, 23.91], [6.297, 1.803, 20.675], [0.689, 0.424, 18.791], [1.115, 8.901, 22.803], [6.383, 5.536, 20.667], [7.735, 5.402, 24.285], [8.051, 5.101, 16.651], [9.012, 3.59, 20.155], [4.189, 3.725, 20.022], [5.072, 2.434, 17.635], [7.144, 7.787, 15.135], [4.653, 2.33, 15.155], [0.277, 7.039, 19.995], [6.304, 6.33, 16.396], [7.778, 7.145, 22.326], [2.485, 8.899, 24.276], [7.778, 0.146, 22.327], [-0.324, 1.902, 24.331], [0.742, 2.074, 17.4], [1.119, 8.791, 20.669], [2.687, 6.876, 17.402], [5.251, 0.153, 22.518], [2.525, 3.648, 22.32], [-0.003, 3.651, 22.515], [3.778, 7.151, 23.905], [9.139, 5.768, 20.179], [6.366, 8.902, 22.811], [1.113, 1.902, 22.802], [6.69, 8.972, 20.588], [4.924, 1.901, 24.331], [3.887, 7.233, 19.154], [8.612, 0.247, 18.297], [6.469, 6.975, 18.493], [3.778, 0.15, 23.903], [9.03, 3.65, 23.909], [4.915, 5.524, 19.295], [1.654, 1.899, 20.77], [-0.0, 7.15, 22.517], [5.251, 7.152, 22.52], [2.107, 3.726, 20.006], [3.778, 3.651, 23.904], [4.925, 5.4, 24.332], [3.854, -0.052, 19.61], [7.623, 0.344, 20.094], [2.72, 8.954, 17.772], [6.365, 1.902, 22.81], [2.483, 1.899, 24.273], [2.485, 5.402, 24.275], [-0.322, 5.4, 24.33], [9.03, 7.15, 23.909], [4.362, -0.124, 16.578], [7.585, 7.164, 20.155], [2.527, 7.147, 22.318], [8.996, 1.726, 20.57], [9.184, 8.327, 19.485], [7.775, 3.649, 22.327], [6.365, 5.402, 22.812], [4.924, 8.903, 24.331], [4.72, 1.792, 19.439], [6.055, 0.402, 18.614], [3.558, 3.577, 16.787], [6.047, 0.932, 16.565], [4.617, 7.552, 16.693], [9.582, 3.029, 16.641], [0.752, 0.182, 16.405], [9.038, 8.962, 16.16], [5.201, 4.94, 17.449], [0.21, 3.412, 19.086], [2.214, 7.842, 15.271], [6.685, 9.264, 17.058], [7.558, 9.102, 15.777], [-0.511, 9.502, 17.889], [2.472, 9.808, 15.895], [1.914, 2.805, 15.955], [7.458, 2.775, 12.97], [8.196, 3.61, 16.936], [7.19, 2.796, 16.053], [5.932, 3.442, 14.091], [5.284, 9.675, 12.902], [2.623, 2.38, 18.369], [7.898, 3.396, 18.46], [7.252, -0.074, 15.06], [3.061, 1.846, 13.169], [5.914, 5.172, 14.87], [4.46, 7.382, 13.895]]}, "run_times": ["melt and quench of 2 cells with the learned potential PET-MAD, 64 runs (169 atoms): 2,249 to 5,240 s each on 4 vCPUs (AMD EPYC, Intel Xeon).", "r²SCAN relaxation, 126 runs (169 atoms): 118 to 813 s each on 16 vCPUs (AMD EPYC, Intel Xeon).", "HSE06 single point, 3 runs (169 atoms): 500 to 731 s each on 16 vCPUs (AMD EPYC)."]}